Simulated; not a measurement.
{"formula": "BaO", "space_group": "Pm-3n", "property": "spin–orbit splittings at the band edges", "method": {"name": "r²SCAN with spin–orbit coupling", "program": "dft", "known_error": "In our tests on 11 semiconductors with no atom heavier than tellurium, r²SCAN's split-off energies were typically 5% under the measured ones (in Carrier and Wei, arXiv:cond-mat/0403409), while its gaps are usually too narrow, and its spin splittings have had only one test against measurement (Sakano et al., arXiv:1205.3005)."}, "notes": ["The bands, and so the gap, were made self-consistent with spin–orbit coupling, with no atom moved.", "The crystal has an inversion, which with time reversal keeps every level twofold, so no band's spins are split."], "caution": "The crystal's structure or ground state is in some doubt; see the notes after the results.", "values": {"r²SCAN_gap_without_the_coupling_eV": 1.14, "r²SCAN_gap_with_the_coupling_eV": 1.14, "valence_top_at": "Γ", "conduction_bottom_at": "Γ", "valence_spin_splitting_meV": 0, "valence_spin_splitting_coefficient_α_eV_Å": 0, "conduction_spin_splitting_meV": 0, "conduction_spin_splitting_coefficient_α_eV_Å": 0}, "measured": ["Measured on BaO (Fm-3m): band gap 3.95 eV.", "Measured on BaO (Fm-3m): band gap 4.2 eV (single crystal)."], "structure": {"cell": {"a": 7.282}, "sites": [["Ba", "6c", 0.25, 0, 0.5], ["O", "6d", 0.25, 0.5, 0]], "relaxed_in": "r²SCAN+rVV10", "starting_structure": "a calculated one from the Alexandria database"}, "ground_state": {"method": "r²SCAN+rVV10", "program": "dft", "energy_above_hull_meV_per_atom": 227, "magnetic_order": "none"}, "notes_on_the_results": {"notes": ["Without the coupling, neither edge is a threefold level that lies clear of the other bands, so no split-off energy is given.", "The remaining notes are on the crystal's structure and ground state.", "The crystal lies 227 meV per atom above another structure of this formula, a measured one (COD 9008599) in space group Fm-3m.", "At its size, the gap in r²SCAN+rVV10 is typically 20 to 40% too narrow, by our tests, and can be under half the real one."]}, "run_times": {"this_property": ["r²SCAN single point, 2 runs (12 atoms): 6 s (32 k-points) and 13 s (5×5×5 k-mesh) on 4 vCPUs (Intel Xeon).", "r²SCAN single point with band energies, 3 runs (12 atoms, 32 k-points): from 9 s (bands at 2 k-points) to 12 s (bands at 14 k-points) on 4 vCPUs (Intel Xeon), summing to 33 s.", "r²SCAN+SOC single point with band energies (12 atoms, 32 k-points, with a search for the band edges over many further k-points): 8 s on 16 vCPUs (Intel Xeon).", "Together these used 5.6 vCPU-minutes."]}}